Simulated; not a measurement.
{"formula": "Yb4Rh7As6", "space_group": "Im-3m", "property": "magnetic ground state among collinear orders", "method": {"name": "r²SCAN", "program": "dft", "known_error": "On compounds of Ce, Yb and the actinides in our tests, it told rightly whether a magnet has a net moment or is an antiferromagnet in 29 of 41, and gave moments to 30 of 43 that have no magnetic order. Its competing phases and elements may have used any of our builds. Put on one zero, their energies agreed within 0.13 meV per atom in nine of ten, but about one magnetic run in fifty ended in another state."}, "notes": ["The moments are spins alone, and a site's is that within a sphere whose radius is about 0.4 of its atom's shortest bond.", "The values with spin–orbit coupling rest on a further run, with no atom moved and the spins started along c. All the others leave it out.", "r²SCAN binds trivalent Yb too weakly, by about 0.6 eV for each Yb atom beyond its usual error, and divalent YbCl₂ by 0.4, in our tests against measurement. It also puts Yb's filled 4f levels too high, which narrows the gap of a compound of divalent Yb or closes it.", "r²SCAN can give a metal moments that are too large, or that the real one lacks, and can choose the wrong order."], "caution": "Some of these results are doubtful; see the notes after them.", "values": {"magnetic_order": "ferromagnetic", "kind_of_order_is_decided_in_this_method": false, "net_moment_μB_per_formula_unit": 1.64, "magnetisation_T": 0.066, "site_moments_μB": {"Yb": 0.4}, "spin_polarisation_at_fermi_level_percent": -72, "with_spin_orbit": {"sizes_of_spin_moments_μB": {"Yb": 0.29}, "net_spin_moment_μB_per_formula_unit": 1.17}, "without_it_on_the_same_k_points": {"sizes_of_spin_moments_μB": {"Yb": 0.41}, "net_spin_moment_μB_per_formula_unit": 1.69}, "list_of_orders": [{"order": "parallel spins", "energy_meV_per_magnetic_atom": 0}, {"order": "spins opposed in all of the Yb–Yb pairs at 4.16 Å", "energy_meV_per_magnetic_atom": 1.2}, {"order": "spins opposed in 1/3 of the Yb–Yb pairs at 4.16 Å", "energy_meV_per_magnetic_atom": 1.3}, {"order": "spins opposed in half of the Yb–Yb pairs at 4.16 Å", "energy_meV_per_magnetic_atom": 1.6}]}, "structure": {"cell": {"a": 8.324}, "sites": [["Yb", "8c", 0.25, 0.25, 0.25], ["Rh", "2a", 0, 0, 0], ["Rh", "12d", 0.25, 0, 0.5], ["As", "12e", 0.3204, 0, 0]], "relaxed_in": "r²SCAN", "starting_structure": "a measured one from the Crystallography Open Database"}, "ground_state": {"method": "r²SCAN", "program": "dft", "energy_above_hull_meV_per_atom": 0}, "notes_on_the_results": {"notes": ["By their coarse meshes of k-points, the list's energies can be several meV off.", "The polarisation is averaged over about 0.1 eV, and is negative since it favours the minority spin.", "The magnetic order is undecided, since the lowest states are too close to rank with confidence. One of them has opposed spins and no net moment, and the values are for another.", "This is the lowest state found from six collinear starts. The list's distances and energies, per Yb, are from rougher runs with fewer k-points, on the structure relaxed from parallel spins. With the full k-points, and relaxed only where that promised a gain, the best other state lies 1.5 meV per Yb higher. The list leaves out further states, from +1.8 up.", "The search for the ground state has two passes, and its times and messages cover both. That descent is used where it ends clearly lower. The competing phases had no such descent, so a magnetic one may have a lower state too, which would raise the crystal against it. Other runs, those with parallel spins too, may have ended in higher fillings of the orbitals with no warning, so the differences between the magnetic orders can be off either way.", "The filling of the orbitals can lower the symmetry, and so split sites and k-points that would be equivalent. The space group, polarity and names of k-points here are those of the structure with any slight distortion averaged out."]}}